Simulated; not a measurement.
{"formula": "MgAu2F8", "space_group": "C2/m", "property": "effective masses", "method": {"name": "r²SCAN+rVV10 without spin–orbit coupling or phonons, as the bare bands' conductivity masses, averaged over each edge's carriers at 300 K", "program": "The DFT code and BoltzTraP2 26.3.1"}, "notes": ["The layers lie in the ab plane.", "A carrier's mass is the harmonic mean over directions.", "The distance to the next band is the least at one k-point, among the states within 0.1 eV of the edge.", "Spin–orbit coupling on its heavy atoms can change the masses markedly.", "Values are capped at 50 mₑ. A heavier mass is only rough, and the interpolation's noise can make it far too light.", "Coordinates of k are in the reciprocal axes of the conventional cell.", "The remaining notes are on the crystal's structure and ground state.", "In our tests on compounds of Rh, Ir, Pd, Pt or Au with oxygen or a halogen, the gap in r²SCAN+rVV10 was typically 30 to 50% narrower than HSE06's, which may itself be too wide."], "caution": "Some of these results are doubtful; see the notes after them.", "values": {"electron_mass_mₑ": 1.3, "electron_masses_by_direction_mₑ": {"along b": 0.65, "at 2° from a": 1.5, "at 2° from the normal to the ab plane": 27}, "electron_mass_within_layers_mₑ": 0.9, "electron_density_of_states_mass_mₑ": 2.5, "effective_density_of_conduction_states_at_300_K_per_cm3": 1e+20, "conduction_bottom_at": "zone-boundary point k = (1, 0, −0.5)", "distance_to_the_next_conduction_band_eV": 0.02, "hole_mass_mₑ": 4.4, "hole_masses_by_direction_mₑ": {"along c": 1.6, "along b": 22, "normal to the bc plane": "over 50"}, "hole_mass_within_layers_mₑ": 25, "hole_density_of_states_mass_mₑ": 13, "effective_density_of_valence_states_at_300_K_per_cm3": 1.2e+21, "valence_top_at": "zone-boundary point k = (0.5, 0.5, −0.5)", "distance_to_the_next_valence_band_eV": 0.06}, "structure": {"cell": {"a": 8.841, "b": 6.432, "c": 5.321, "beta": 102.71}, "sites": [["Mg", "2a", 0, 0, 0], ["Au", "4i", 0.3515, 0, 0.7438], ["F", "4i", 0.1317, 0, 0.7485], ["F", "4i", 0.4323, 0, 0.2565], ["F", "8j", 0.1427, 0.1983, 0.2373]], "relaxed_in": "r²SCAN+rVV10", "starting_structure": "a calculated one from the Alexandria database"}, "ground_state": {"method": "r²SCAN+rVV10", "program": "dft", "energy_above_hull_meV_per_atom": 21, "magnetic_order": "none"}, "notes_on_the_results": {"notes": ["Holes, whose edge lies at the zone-boundary point k = (0.5, 0.5, −0.5): 1.58 mₑ along c, 22.3 along b and 260 normal to the bc plane, with a harmonic mean of 4.39. Within the layers the mass runs from 22.3 mₑ along b to 28.0 along a, with a harmonic mean of 24.8. Their density-of-states mass, with all bands and valleys, is 13.1 mₑ. At the edge's own wavevector, the next band lies 0.10 eV lower. Among the states within 0.1 eV of the edge, that vertical distance falls to about 0.06 eV.", "The gap of these bands, 2.09 eV, is well under HSE06's with spin–orbit coupling, 3.63, so their edges may be other states than the real ones, or have other shapes.", "The remaining notes are on the crystal's structure and ground state.", "The crystal lies 21 meV per atom above another structure of this formula, a measured one (COD 1510402) in space group P2_1/c."], "on_the_method": {"known_error": "We have no test on bands as narrow as its holes', whose masses depend strongly on the functional, and whose real carriers often hop as small polarons."}}, "run_times": {"this_property": ["r²SCAN+rVV10 single point with band energies, 5 runs (11 atoms, 75 k-points): from 8 s (bands at 114 k-points) to 13 s (bands at 320 k-points) on 16 vCPUs (AMD EPYC), summing to 57 s.", "r²SCAN+rVV10 single point with band energies (11 atoms, 75 k-points, bands at 1 k-point): 7 s on 4 vCPUs (AMD EPYC).", "BoltzTraP2, band interpolation and Boltzmann transport (11 atoms, 6 bands, 632 irreducible k-points): 14 s on 4 vCPUs (AMD EPYC).", "Together these used 17 vCPU-minutes."]}}